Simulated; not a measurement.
{"formula": "FrCo3O6", "space_group": "C2/m", "property": "electric field gradients and quadrupole couplings", "method": {"name": "r²SCAN+U (U = 2.3 eV on Co)", "program": "dft", "known_error": "In our tests on 74 crystals, none a known magnet or with a U, 83 quadrupole couplings lay typically 10% from the measured ones, but small ones can be far off, and in four salts with nearly degenerate d orbitals Fe's Mössbauer splittings were mostly 1.6 to 3 times too large."}, "notes": ["The gradients are for atoms at rest. Vzz is the tensor's principal value of largest size. A coupling is the size of eQVzz/h, for the isotope's tabulated quadrupole moment Q (Stone, IAEA, INDC(NDS)-0833, 2021). A site's number counts its element's sites in the structure's order.", "We haven't compared a gradient at Fr with measurement, so the known error doesn't cover it.", "The gradients are those of the magnetic state, whose order, uneven filling of the orbitals or slight distortion can give a site a gradient or an asymmetry that the structure's symmetry forbids. Where it makes a site's atoms differ, the largest is given. An NQR line leaves out the hyperfine field of that order, which would split it.", "The values leave out spin–orbit coupling.", "The remaining notes are on the crystal's structure and ground state.", "Nearly all the compounds of Fr from which the hull is built are copies of like elements' compounds, so a missing competing phase is likelier than usual.", "In our tests on oxides, the gap in r²SCAN with a U missed measured ones by 0.5 eV on average, and was about as often too wide as too narrow.", "r²SCAN+U can choose the wrong magnetic order, or give one to a crystal that really has none."], "caution": "The crystal's structure or ground state is in some doubt; see the notes after the results.", "values": {"sites": {"Fr": {"Vzz_1e21_V_per_m2": -49.1, "asymmetry": 0.05}, "Co1": {"Vzz_1e21_V_per_m2": -1.26, "asymmetry": 0.21, "Vzz_axis": "at 56° to its shortest bond (to O)", "isotope": "59Co", "quadrupole_coupling_size_MHz": 12.8, "highest_NQR_line_MHz": 2.73}, "Co2": {"Vzz_1e21_V_per_m2": 14.2, "asymmetry": 0.24, "Vzz_axis": "at 59° to its shortest bond (to O)", "isotope": "59Co", "quadrupole_coupling_size_MHz": 144, "highest_NQR_line_MHz": 30.7}, "O1": {"Vzz_1e21_V_per_m2": -3.95, "asymmetry": 0.5, "isotope": "17O", "quadrupole_coupling_size_MHz": 2.44, "highest_NQR_line_MHz": 0.702}, "O2": {"Vzz_1e21_V_per_m2": -3.68, "asymmetry": 0.61, "isotope": "17O", "quadrupole_coupling_size_MHz": 2.28, "highest_NQR_line_MHz": 0.643}}}, "structure": {"cell": {"a": 4.877, "b": 8.432, "c": 7.429, "beta": 104.34}, "sites": [["Fr", "2a", 0, 0, 0], ["Co", "2d", 0, 0.5, 0.5], ["Co", "4h", 0, 0.1667, 0.5], ["O", "4i", 0.2143, 0, 0.6331], ["O", "8j", 0.2176, 0.3311, 0.6322]], "relaxed_in": "r²SCAN+U (U = 2.3 eV on Co)", "starting_structure": "a guess, made by putting other elements into another crystal's structure, with its cell estimated from like compounds, by learned potentials and a fit to DFT's volumes"}, "ground_state": {"method": "r²SCAN+U", "program": "dft", "energy_above_hull_meV_per_atom": 0, "magnetic_order": "antiferromagnetic"}, "notes_on_the_results": {"notes": ["By Löwdin's projections, Co1's d orbitals hold 7.26 electrons, and dxy + dx²−y² − (dxz + dyz)/2 − dz² is −0.14, with z along the axis of Vzz; Co2's d orbitals hold 7.07 electrons, and dxy + dx²−y² − (dxz + dyz)/2 − dz² is +0.38, with z along the axis of Vzz. These counts move charge from anions to cations, so they compare only between sites with like neighbours, and to about 0.03 electron. A positive imbalance makes Vzz more positive, but uneven p orbitals, which aren't counted, often outweigh it.", "The remaining notes are on the crystal's structure and ground state.", "The electrons with a U may settle in several states, and this is the lowest that a search found in this cell."]}, "run_times": {"this_property": ["r²SCAN+U single point with electric field gradients (20 atoms, 160 k-points, spin-polarised): 49 s on 16 vCPUs (Intel Xeon).", "r²SCAN+U single point (20 atoms, 160 k-points, spin-polarised): 28 s on 16 vCPUs (AMD EPYC).", "Together these used 21 vCPU-minutes."]}}